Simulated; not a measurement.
{"formula": "Rb2RuBr6", "space_group": "Fm-3m", "property": "a calculation that gave no result", "of": {"calculation": "a Mössbauer calculation", "settings": {"element": "Ru"}}, "method": {"name": "a Mössbauer calculation, for the crystal as relaxed in r²SCAN+rVV10", "program": "dft"}, "notes": ["The remaining notes are on the crystal's structure and ground state.", "Without a U, the gap in r²SCAN+rVV10 of a compound with moments on an open d shell can be several times too narrow.", "r²SCAN+rVV10 can choose the wrong magnetic order, or give one to a crystal that really has none."], "caution": "The crystal's structure or ground state is in some doubt; see the notes after the results.", "structure": {"cell": {"a": 10.33}, "sites": [["Rb", "8c", 0.25, 0.25, 0.25], ["Ru", "4a", 0, 0, 0], ["Br", "24e", 0.2412, 0, 0]], "relaxed_in": "r²SCAN+rVV10", "starting_structure": "a calculated one, made by putting other elements into a structure from the Materials Project or the Crystallography Open Database and relaxing it with the learned potential PET-OMat"}, "ground_state": {"method": "r²SCAN+rVV10", "program": "dft", "energy_above_hull_meV_per_atom": 0, "magnetic_order": "ferromagnetic", "kind_of_order_is_decided_in_this_method": false}, "notes_on_the_results": {"notes": ["The electrons settled in another state when they were calculated again.", "The remaining notes are on the crystal's structure and ground state.", "The magnetic order is undecided, since the lowest states are too close to rank with confidence.", "A distortion to a lower symmetry strains the crystal by up to 0.4%, which is averaged out in the structure that is given.", "The ground state leaves out spin–orbit coupling, which is strong on Ru, and can change or remove the moments, and with them the order and any gap."]}, "run_times": {"this_calculation": ["r²SCAN+rVV10 single point with electric field gradients, 2 runs (9 atoms, 5×5×5 k-mesh, spin-polarised): 56 to 62 s each on 4 vCPUs (Intel Xeon)."]}}